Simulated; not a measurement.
{"formula": "Ba3Pt2Sb4", "space_group": "C2/m", "property": "orbital make-up of the electronic states", "method": {"name": "r²SCAN+rVV10, with Löwdin's projections of the states", "program": "our DFT code", "known_error": "In our tests on 61 crystals, our DFT code and VASP agreed within 0.05 eV on a centre and 1 point on a share nine times in ten, but another choice of orbitals often changes a share by 10 to 60% of itself, and typically moves a centre by 0.1 eV, or by 0.3 for an early metal's d and 0.7 for a metal's p."}, "notes": ["Our DFT code projects the states on free atoms' orbitals, made orthogonal by Löwdin's method, and our own script averages over energy, so counts and shares are approximate.", "A shell's centre is the mean energy of the middle 80% of its filled states, over all its element's atoms, and its marks are the means around their 10% and 90% points. Its count includes its share of the bonds, so a formally empty shell has one too.", "Energies are from the Fermi level, and states are counted down to −12 eV, or −17 for Ba 5p, Sb 5s and Sb 5p. A shell may have gaps between its marks, so its centre is a mean and needn't be a level. Weight in a distant band can pull a mark far out, and the centre too.", "Densities of states are of both spins, and are converged to about 5%, except beside narrow peaks and in dips. Those at the Fermi level are averaged over about 0.1 eV, so beside a steep edge they take in its tail.", "The rest of the states lies in shells that aren't named, such as most elements' outer s, or in no orbital, as between the atoms. Most metals' empty p shells aren't projected on, so their neighbours' counts and shares take in part of that weight.", "The empty d shell of Ba is projected on for the shares, and not for the counts.", "The d shell of Ba is wide enough to take in part of the neighbours' states, so its weight at the Fermi level can be too high.", "These states are calculated without spin–orbit coupling, which would split Ba 5p, Pt 5d and Sb 5p."], "structure": {"cell": {"a": 12.614, "b": 4.781, "c": 9.571, "beta": 110.67}, "sites": [["Ba", "2a", 0, 0, 0], ["Ba", "4i", 0.3888, 0, 0.3228], ["Pt", "4i", 0.3179, 0, 0.6673], ["Sb", "4i", 0.1303, 0, 0.4066], ["Sb", "4i", 0.282, 0, 0.9241]], "relaxed_in": "r²SCAN+rVV10", "starting_structure": "a calculated one from the Alexandria database"}, "values": {"filled_shells": {"Ba 5p": {"electrons_per_atom": 6.0, "centre_eV": -13.88, "lower_mark_eV": -14.3, "upper_mark_eV": -13.2}, "Pt 5d": {"electrons_per_atom": 9.2, "centre_eV": -3.34, "lower_mark_eV": -4.7, "upper_mark_eV": -1.6}, "Sb 5s": {"electrons_per_atom": 1.8, "centre_eV": -9.56, "lower_mark_eV": -11.0, "upper_mark_eV": -4.9}, "Sb 5p": {"electrons_per_atom": 4.0, "centre_eV": -2.91, "lower_mark_eV": -5.8, "upper_mark_eV": -0.7}}, "states_at_the_fermi_level_per_eV_per_atom": 0.35, "mean_states_per_eV_per_atom_in_ranges_from_the_fermi_level": {"−1.5 to 0 eV": 0.5, "−0.3 to 0 eV": 0.39, "0 to 0.3 eV": 0.4, "0 to 1.5 eV": 0.44}, "shares_at_the_fermi_level_percent": {"Sb 5p": 45, "Ba 5d": 28, "Pt 5d": 17, "Sb 5s": 2, "the rest": 8}, "states_at_the_fermi_level_per_eV_per_atom_of_its_element": {"Ba 5d": 0.3, "Pt 5d": 0.27, "Sb 5s": 0.018, "Sb 5p": 0.36}}, "ground_state": {"method": "r²SCAN+rVV10", "program": "our DFT code", "energy_above_hull_meV_per_atom": 61, "magnetic_order": "none"}, "notes_on_the_results": {"notes": ["Within 1.5 eV of the Fermi level the density of states, per eV and atom and averaged over about 0.1 eV, is highest (0.72) at the lower end of that range. Within 1.5 eV of the Fermi level it is lowest (0.32) at +1.45 eV.", "The remaining notes are on the crystal's structure and ground state.", "Another structure of this formula, one from Alexandria in space group C2/m too but with its atoms arranged differently, lies 42 meV per atom below the crystal."]}, "run_times": {"this_property": ["Our DFT code, r²SCAN+rVV10 single point with density of states, 2 runs (9 atoms, 256 k-points, 1,800-point k-mesh for the density of states): 86 to 89 s each on 16 vCPUs (Intel Xeon).", "Of these, the runs added for the analysis of the shells (methods run: r²SCAN+rVV10) used 24 vCPU-minutes.", "Of these, the runs added for the analysis of the Fermi level (methods run: r²SCAN+rVV10) used 23 vCPU-minutes.", "A calculation may also rest on runs that weren't added for it."]}}